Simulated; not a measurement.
{"formula": "K2TiSi3O9", "space_group": "P6_3/m", "property": "effective masses", "method": {"name": "r²SCAN without spin–orbit coupling or phonons, as the bare bands' conductivity masses, averaged over each edge's carriers at 300 K", "program": "The DFT code and BoltzTraP2 26.3.1"}, "notes": ["A carrier's mass is the harmonic mean over directions.", "The distance to the next band is the least at one k-point, among the states within 0.1 eV of the edge.", "Values are capped at 50 mₑ. A heavier mass is only rough, and the interpolation's noise can make it far too light.", "The remaining notes are on the crystal's structure and ground state.", "In a wide-gap oxide of Ti, V, Nb, Ta, Mo or W, the gap in r²SCAN is typically 0 to 15% below the measured edge of absorption, by our tests."], "caution": "Some of these results are doubtful; see the notes after them.", "structure": {"cell": {"a": 6.772, "c": 9.965}, "sites": [["K", "4f", "1/3", "2/3", 0.0552], ["Ti", "2b", 0, 0, 0], ["Si", "6h", 0.3765, 0.126, 0.25], ["O", "6h", 0.4857, 0.4042, 0.25], ["O", "12i", 0.017, 0.7729, 0.6126]], "relaxed_in": "r²SCAN", "starting_structure": "a measured one from the Crystallography Open Database"}, "values": {"electron_mass_mₑ": 5.5, "electron_masses_by_direction_mₑ": {"in the ab plane": "over 50", "along c": 1.9}, "electron_density_of_states_mass_mₑ": 16, "effective_density_of_conduction_states_at_300_K_per_cm3": 1.7e+21, "conduction_bottom_at": "Γ", "distance_to_the_next_conduction_band_eV": 0.0, "hole_mass_mₑ": 4.5, "hole_masses_by_direction_mₑ": {"in the ab plane": 6.6, "along c": 2.7}, "hole_density_of_states_mass_mₑ": 8.6, "effective_density_of_valence_states_at_300_K_per_cm3": 6.3e+20, "valence_top_at": "M", "distance_to_the_next_valence_band_eV": 0.0}, "ground_state": {"method": "r²SCAN", "program": "dft", "energy_above_hull_meV_per_atom": 0, "magnetic_order": "none"}, "notes_on_the_results": {"notes": ["The conduction band comes within 0.02 eV of its bottom at M too.", "Electrons, whose edge lies at Γ: 110 mₑ in the ab plane and 1.90 along c, with a harmonic mean of 5.51. Their band comes within 0.02 eV of that edge at M, where the gap counts as direct. Their density-of-states mass, with all bands and valleys, is 16.5 mₑ. At the edge's own wavevector, the next band lies 0.03 eV higher. Among the states within 0.1 eV of the edge, that vertical distance falls to zero."], "on_the_method": {"known_error": "We have no test on bands as narrow as its electrons' and holes', whose masses depend strongly on the functional, and whose real carriers often hop as small polarons."}}, "run_times": {"this_property": ["r²SCAN single point with band energies, 5 runs (30 atoms, 48 k-points): from 11 s (bands at 24 k-points) to 40 s (bands at 320 k-points) on 16 vCPUs (AMD EPYC), summing to 2.0 min.", "BoltzTraP2, band interpolation and Boltzmann transport (30 atoms, 12 bands, 326 irreducible k-points): 6 s on 4 vCPUs (Intel Xeon).", "Together these used 32 vCPU-minutes."]}}